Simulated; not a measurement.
{"formula": "Ga2SbP", "space_group": "I-42d", "property": "infrared spectrum", "method": {"name": "r²SCAN, from the harmonic vibrations at Γ and the Born charges", "program": "dft", "known_error": "In our tests of r²SCAN on 200 measured infrared and Raman lines of 41 crystals, half of the frequencies were within 1.6% and nine in ten within 7%, soft ones worst, but no intensity was compared with a measurement."}, "notes": ["By symmetry, the optical modes are A1 + 3B1, seen in Raman spectra alone; 3B2 + 6E, seen in both Raman and infrared spectra; and 2A2, seen in neither.", "Only a few kinds of bond are examined in naming a mode's motion, so it may also stretch others.", "The lines are at their harmonic, transverse frequencies. Stability away from Γ wasn't calculated. Intensities are areas, averaged over directions and for a mole of the formula as it's written. A relative one has the largest as 100, and is null where symmetry forbids the line. Brackets give the direction of the field that is absorbed. Only the main shares of the kinetic energy are given.", "The values leave out spin–orbit coupling.", "The remaining notes are on the crystal's structure and ground state.", "The gap in r²SCAN is typically 20 to 30% too narrow, by our tests.", "With spin–orbit coupling a gap in r²SCAN is usually too narrow, so it needn't be nearer the real one than the gap without."], "caution": "Some of these results are doubtful; see the notes after them.", "values": {"infrared_active_lines": 9, "strongest_line_cm-1": 355, "its_intensity_km_per_mol": 331, "total_intensity_km_per_mol": 994, "highest_polar_longitudinal_frequency_cm-1": 368, "lines": [{"frequency_cm-1": 75, "symmetry": "E (⊥ c)", "relative_intensity": 0, "raman_active": true, "kinetic_energy": "Ga 49%, Sb 48%"}, {"frequency_cm-1": 104, "symmetry": "B1", "relative_intensity": null, "raman_active": true, "kinetic_energy": "Sb 56%, Ga 41%"}, {"frequency_cm-1": 109, "symmetry": "E (⊥ c)", "relative_intensity": 0, "raman_active": true, "kinetic_energy": "Ga 77%"}, {"frequency_cm-1": 112, "symmetry": "B2 (∥ c)", "relative_intensity": 0, "raman_active": true, "kinetic_energy": "Ga 63%, Sb 23%"}, {"frequency_cm-1": 193, "symmetry": "E (⊥ c)", "relative_intensity": 5, "raman_active": true, "kinetic_energy": "Sb 53%, Ga 37%"}, {"frequency_cm-1": 194, "symmetry": "A1", "relative_intensity": null, "raman_active": true, "kinetic_energy": "Ga 100%"}, {"frequency_cm-1": 196, "symmetry": "A2", "relative_intensity": null, "raman_active": false, "kinetic_energy": "Ga 100%"}, {"frequency_cm-1": 204, "symmetry": "B1", "relative_intensity": null, "raman_active": true, "kinetic_energy": "Ga 52%, Sb 44%"}, {"frequency_cm-1": 218, "symmetry": "E (⊥ c)", "relative_intensity": 17, "raman_active": true, "kinetic_energy": "Ga 52%, Sb 47%"}, {"frequency_cm-1": 220, "symmetry": "B2 (∥ c)", "relative_intensity": 12, "raman_active": true, "kinetic_energy": "Ga 65%, Sb 35%"}, {"frequency_cm-1": 228, "symmetry": "A2", "relative_intensity": null, "raman_active": false, "kinetic_energy": "Ga 100%"}, {"frequency_cm-1": 322, "symmetry": "E (⊥ c)", "relative_intensity": 75, "raman_active": true, "kinetic_energy": "P 83%, Ga 17%", "motion": "stretches Ga–P"}, {"frequency_cm-1": 341, "symmetry": "B1", "relative_intensity": null, "raman_active": true, "kinetic_energy": "P 93%", "motion": "stretches Ga–P"}, {"frequency_cm-1": 348, "symmetry": "B2 (∥ c)", "relative_intensity": 90, "raman_active": true, "kinetic_energy": "P 75%, Ga 25%", "motion": "stretches Ga–P"}, {"frequency_cm-1": 355, "symmetry": "E (⊥ c)", "relative_intensity": 100, "raman_active": true, "kinetic_energy": "P 79%, Ga 21%", "motion": "stretches Ga–P"}]}, "structure": {"cell": {"a": 5.795, "c": 11.494}, "sites": [["Ga", "8d", 0.2872, 0.25, 0.125], ["Sb", "4a", 0, 0, 0], ["P", "4b", 0, 0, 0.5]], "relaxed_in": "r²SCAN", "starting_structure": "a calculated one from the Alexandria database"}, "ground_state": {"method": "r²SCAN", "program": "dft", "energy_above_hull_meV_per_atom": 37, "magnetic_order": "none"}, "notes_on_the_results": {"notes": ["The second strongest line, at 348 cm⁻¹, is 90% as strong as the strongest, so a small error could make them change places.", "The Born charges, as means over directions and each element's atoms, are 1.97 for Ga, −1.38 for Sb and −2.56 for P."]}, "run_times": {"this_property": ["r²SCAN DFPT Γ-point phonons, permittivity and Born charges with their ground state (8 atoms, 147 k-points, 9×9×9 k-mesh for the density and further k-points of its own for the field's response): 66 s on 16 vCPUs (AMD EPYC)."]}}